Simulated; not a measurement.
{"material": "amorphous B₀.₉P₀.₁O₁.₆ on Si", "family": "amorphous insulators on silicon, germanium and other cubic channels", "design": {"channel": "Si", "host": "B", "guest": "P", "share": 0.1, "nitrogen": 0}, "what": "one periodic stack of amorphous B₀.₉P₀.₁O₁.₆ and Si(001), with two interfaces", "formula": "B49O102P5Si88", "method": "A stack is periodic, with two abrupt interfaces on Si(001), and has no native oxide, interlayer, hydrogen or fixed charge. The insulator has just enough extra anions to take the electrons of the faces' cut bonds. The insulator was melted and quenched between the faces by the learned potential PET-MAD, with every mass set to 25 u, under restraints that keep the channel whole, its back bonds free of anions, the anions apart and the film unpolarised. Then r²SCAN relaxed it for up to about eight steps at one k-point, with the channel's inner planes held, and lined up the two sides by the potentials at their atoms. The insulator's edges are medians over 5 cells of the glass alone, which PET-MAD quenched and r²SCAN relaxed. They are from PBE0 with 1/ε∞ of exact exchange, in one snapshot of PET-MAD's zero-point and 300 K vibrations. The channel's edges are HSE06's at r²SCAN's lattice, with the valence edge raised as spin–orbit coupling raises r²SCAN's. The code is our DFT code, but for the channel's lattice and spin–orbit shift and the glass's ε∞, which are VASP's.", "check_against_measurements": {"summary": "This method failed its check, against internal photoemission from one group on 12 channels and photoemission from seven groups on silicon. Between channels, a change in the insulator's conduction edge over the channel's valence edge was 0.68 eV off (root mean square), where 0.5 was allowed and predicting no change gives 0.70. A change of insulator was 0.69 eV off for electrons, against 0.64, and 0.87 for holes, against 0.92. Without silica, both were about twice as far off as predicting no change. Against internal photoemission, the conduction edges of insulators other than silica lay 0.5 eV too low on silicon, on average, and 0.5 eV too high on germanium. Barriers for holes were 0.7 eV too high on average, and Al₂O₃'s and HfO₂'s on silicon 0.9 to 2.3 eV too high. Nine of the alloy channels weren't compared, SiGe among them. The channel's gap, which the barrier for electrons subtracts, is unchecked, as are the density, the permittivity and the bonds.", "properties": {}}, "caveats": ["The potential feels no long-range field, and it sets where the ions near the interface end up, and so the interface's dipole. Melting eight pairs again in r²SCAN moved their mean barriers by up to 0.7 eV, and the standard errors leave that out.", "A stack has a gap if r²SCAN gives it over 0.3 eV at its one k-point. The others are averaged in, and the mean is unsound if they are the majority.", "By our own rule, a cell is partly crystallised if its cations' strongest Bragg peak is over half a perfect crystal's. Glassy ones have 0.15 to 0.4 of it, and some lie between.", "The hybrid's gaps of these glasses can miss those of real films by about 2 eV either way. Silica's is 9.9 eV against a measured 8.9 (Afanas'ev and Stesmans, 2000)."], "this_stack": {"electron_barrier_ev": 3.812, "hole_barrier_ev": 5.582, "r2scan_gap_at_one_k_point_ev": 1.199}, "mean_of_all_stacks": {"electron_barrier_ev": 4.052, "hole_barrier_ev": 5.343, "percent_with_a_gap": 70.0}, "partly_crystallised": false, "strongest_bragg_peak_of_the_cations": 0.157, "mean_atom_of_the_channel_faces": {"bonds_to_insulator_anions": 2.0, "bonds_to_insulator_cations": 0.0, "bonds_along_the_face": 0.0, "share_with_under_four_bonds": 0.0}, "largest_force_left_ev_angstrom": 0.075, "quench_ps": 14.1, "structure_from_learned_potential": {"lattice_angstrom": [[10.88, 0.0, 0.0], [0.0, 10.88, 0.0], [0.0, 0.0, 33.642]], "sites_fractional": [["Si", 0.9685, 0.9698, 0.406], ["Si", 0.2955, 0.2618, 0.4084], ["Si", 0.014, 0.5146, 0.4043], ["Si", 0.2245, 0.7163, 0.4067], ["Si", 0.5206, 0.0389, 0.4062], ["Si", 0.7387, 0.2254, 0.397], ["Si", 0.4876, 0.4799, 0.4036], ["Si", 0.7642, 0.7643, 0.4031], ["Si", 0.1296, 0.3637, 0.3698], ["Si", 0.384, 0.1308, 0.3611], ["Si", 0.1255, 0.8719, 0.3681], ["Si", 0.3724, 0.6204, 0.3654], ["Si", 0.6268, 0.3744, 0.3621], ["Si", 0.8755, 0.1099, 0.3609], ["Si", 0.6177, 0.8782, 0.3674], ["Si", 0.8764, 0.6248, 0.363], ["Si", 0.0026, 0.2474, 0.3254], ["Si", 0.2496, 0.9993, 0.3257], ["Si", 0.0028, 0.7524, 0.3238], ["Si", 0.2464, 0.4939, 0.3252], ["Si", 0.5032, 0.2537, 0.321], ["Si", 0.7435, 0.9922, 0.3226], ["Si", 0.4969, 0.7501, 0.3255], ["Si", 0.7511, 0.5012, 0.3231], ["Si", 0.125, 0.125, 0.283], ["Si", 0.375, 0.375, 0.283], ["Si", 0.125, 0.625, 0.283], ["Si", 0.375, 0.875, 0.283], ["Si", 0.625, 0.125, 0.283], ["Si", 0.875, 0.375, 0.283], ["Si", 0.625, 0.625, 0.283], ["Si", 0.875, 0.875, 0.283], ["Si", 0.0, 0.0, 0.2425], ["Si", 0.25, 0.25, 0.2425], ["Si", 0.0, 0.5, 0.2425], ["Si", 0.25, 0.75, 0.2425], ["Si", 0.5, 0.0, 0.2425], ["Si", 0.75, 0.25, 0.2425], ["Si", 0.5, 0.5, 0.2425], ["Si", 0.75, 0.75, 0.2425], ["Si", 0.125, 0.375, 0.2021], ["Si", 0.375, 0.125, 0.2021], ["Si", 0.125, 0.875, 0.2021], ["Si", 0.375, 0.625, 0.2021], ["Si", 0.625, 0.375, 0.2021], ["Si", 0.875, 0.125, 0.2021], ["Si", 0.625, 0.875, 0.2021], ["Si", 0.875, 0.625, 0.2021], ["Si", 0.0, 0.25, 0.1617], ["Si", 0.25, 0.0, 0.1617], ["Si", 0.0, 0.75, 0.1617], ["Si", 0.25, 0.5, 0.1617], ["Si", 0.5, 0.25, 0.1617], ["Si", 0.75, 0.0, 0.1617], ["Si", 0.5, 0.75, 0.1617], ["Si", 0.75, 0.5, 0.1617], ["Si", 0.125, 0.125, 0.1213], ["Si", 0.375, 0.375, 0.1213], ["Si", 0.125, 0.625, 0.1213], ["Si", 0.375, 0.875, 0.1213], ["Si", 0.625, 0.125, 0.1213], ["Si", 0.875, 0.375, 0.1213], ["Si", 0.625, 0.625, 0.1213], ["Si", 0.875, 0.875, 0.1213], ["Si", 0.0019, 0.0008, 0.0802], ["Si", 0.2483, 0.2514, 0.078], ["Si", 0.0021, 0.4976, 0.0794], ["Si", 0.2502, 0.7497, 0.0816], ["Si", 0.5004, 0.9996, 0.0817], ["Si", 0.7539, 0.2479, 0.0838], ["Si", 0.4981, 0.5005, 0.0806], ["Si", 0.7497, 0.7499, 0.08], ["Si", 0.1187, 0.3694, 0.0346], ["Si", 0.3825, 0.1257, 0.0402], ["Si", 0.1343, 0.8808, 0.0409], ["Si", 0.365, 0.6181, 0.0401], ["Si", 0.6346, 0.3755, 0.0451], ["Si", 0.8711, 0.1251, 0.0421], ["Si", 0.6219, 0.8746, 0.0404], ["Si", 0.8812, 0.6315, 0.0397], ["Si", 0.9646, 0.2582, 0.9959], ["Si", 0.2846, 0.978, 1.0], ["Si", 0.0214, 0.749, 0.0006], ["Si", 0.2143, 0.5272, 0.9964], ["Si", 0.5346, 0.2353, 0.0049], ["Si", 0.7285, 0.0217, 0.0022], ["Si", 0.4748, 0.7623, 0.0037], ["Si", 0.7768, 0.4779, 0.0046], ["O", 0.4012, 0.2559, 0.658], ["O", 0.6345, 0.8112, 0.6627], ["B", 0.3649, 0.0961, 0.4702], ["O", 0.2516, 0.4108, 0.8849], ["O", 0.4894, 0.3311, 0.9697], ["B", 0.2714, 0.2874, 0.8838], ["B", 0.4026, 0.6803, 0.8222], ["B", 0.038, 0.5552, 0.8711], ["O", 0.1017, 0.2198, 0.8225], ["O", 0.0348, 0.9807, 0.6953], ["O", 0.2956, 0.6473, 0.8415], ["B", 0.6254, 0.9225, 0.6832], ["B", 0.7448, 0.5182, 0.5829], ["B", 0.5211, 0.8482, 0.5912], ["B", 0.917, 0.7089, 0.5902], ["O", 0.7877, 0.3804, 0.4863], ["O", 0.0177, 0.1768, 0.8862], ["B", 0.2255, 0.2319, 0.8161], ["O", 0.6608, 0.672, 0.9062], ["O", 0.5436, 0.1718, 0.6122], ["B", 0.8037, 0.6703, 0.7769], ["O", 0.8136, 0.1686, 0.556], ["B", 0.0344, 0.1451, 0.8478], ["O", 0.2559, 0.2217, 0.9182], ["O", 0.6259, 0.8872, 0.9078], ["O", 0.9888, 0.0401, 0.8301], ["B", 0.7688, 0.1315, 0.5186], ["B", 0.4095, 0.6571, 0.6949], ["O", 0.8546, 0.081, 0.493], ["O", 0.7678, 0.7745, 0.7584], ["B", 0.4565, 0.2545, 0.621], ["O", 0.2546, 0.8577, 0.6248], ["O", 0.8169, 0.224, 0.6281], ["O", 0.1561, 0.0485, 0.618], ["P", 0.8101, 0.5211, 0.8401], ["O", 0.7065, 0.6984, 0.4424], ["B", 0.9708, 0.0398, 0.4865], ["B", 0.4455, 0.3715, 0.5557], ["B", 0.9186, 0.2583, 0.6508], ["O", 0.0317, 0.2083, 0.6422], ["O", 0.6506, 0.9232, 0.7231], ["B", 0.8903, 0.9014, 0.9414], ["O", 0.2301, 0.9488, 0.5606], ["B", 0.2069, 0.5873, 0.8198], ["O", 0.0979, 0.5553, 0.6305], ["O", 0.4975, 0.9623, 0.6045], ["B", 0.202, 0.4807, 0.915], ["P", 0.0661, 0.0466, 0.7315], ["B", 0.2133, 0.9492, 0.6019], ["O", 0.0979, 0.5456, 0.9069], ["B", 0.0135, 0.0338, 0.7907], ["O", 0.3873, 0.3784, 0.419], ["B", 0.8058, 0.6059, 0.6408], ["O", 0.5267, 0.4893, 0.922], ["B", 0.8565, 0.3834, 0.4528], ["O", 0.2939, 0.318, 0.7147], ["O", 0.116, 0.6169, 0.4185], ["O", 0.7026, 0.4645, 0.858], ["O", 0.9592, 0.3908, 0.7456], ["O", 0.6209, 0.9295, 0.8386], ["O", 0.538, 0.3109, 0.5352], ["O", 0.4315, 0.1586, 0.5004], ["B", 0.6629, 0.8444, 0.7537], ["O", 0.9501, 0.9956, 0.9178], ["O", 0.8392, 0.2911, 0.4263], ["O", 0.2215, 0.565, 0.5726], ["O", 0.4403, 0.0157, 0.4454], ["O", 0.428, 0.0888, 0.9243], ["O", 0.5595, 0.5353, 0.4424], ["O", 0.6347, 0.1347, 0.4169], ["B", 0.3143, 0.3295, 0.6743], ["B", 0.0448, 0.0992, 0.6223], ["O", 0.7962, 0.9569, 0.9666], ["B", 0.7038, 0.7314, 0.5703], ["O", 0.8075, 0.4992, 0.6173], ["O", 0.157, 0.1552, 0.7243], ["O", 0.6023, 0.0914, 0.8832], ["B", 0.6317, 0.6938, 0.6774], ["O", 0.163, 0.8123, 0.5068], ["B", 0.3512, 0.7768, 0.6297], ["O", 0.3794, 0.8661, 0.987], ["O", 0.5207, 0.2804, 0.902], ["O", 0.8293, 0.8071, 0.916], ["O", 0.386, 0.4674, 0.5371], ["O", 0.2553, 0.4177, 0.6522], ["O", 0.4274, 0.6349, 0.7851], ["B", 0.9033, 0.4724, 0.7693], ["O", 0.0517, 0.0116, 0.5182], ["O", 0.6875, 0.5712, 0.4981], ["O", 0.98, 0.8328, 0.9647], ["O", 0.7831, 0.6482, 0.8174], ["O", 0.2789, 0.755, 0.4501], ["O", 0.6642, 0.6163, 0.5812], ["O", 0.5679, 0.832, 0.7796], ["B", 0.9821, 0.3964, 0.7056], ["O", 0.9416, 0.0466, 0.6037], ["O", 0.2878, 0.6306, 0.5073], ["O", 0.9552, 0.0959, 0.7596], ["O", 0.2832, 0.1789, 0.4476], ["B", 0.5764, 0.0496, 0.6236], ["O", 0.867, 0.8644, 0.4185], ["O", 0.4383, 0.756, 0.6009], ["O", 0.7679, 0.4461, 0.551], ["O", 0.1177, 0.6388, 0.9887], ["B", 0.5386, 0.2024, 0.5145], ["O", 0.725, 0.612, 0.6714], ["P", 0.6054, 0.5939, 0.939], ["O", 0.901, 0.3343, 0.6814], ["O", 0.4197, 0.3437, 0.5941], ["O", 0.8693, 0.3737, 0.9866], ["B", 0.5121, 0.3629, 0.9314], ["O", 0.0924, 0.5663, 0.8352], ["O", 0.5261, 0.6798, 0.9647], ["B", 0.309, 0.1191, 0.9332], ["B", 0.5165, 0.1529, 0.9035], ["B", 0.297, 0.5547, 0.5405], ["B", 0.2413, 0.2395, 0.74], ["O", 0.2559, 0.4815, 0.9519], ["B", 0.3316, 0.5933, 0.762], ["B", 0.9824, 0.1131, 0.9205], ["O", 0.8297, 0.7484, 0.5634], ["P", 0.8148, 0.1143, 0.5984], ["B", 0.1188, 0.5999, 0.5932], ["O", 0.7074, 0.5376, 0.9645], ["O", 0.2737, 0.2424, 0.7792], ["B", 0.65, 0.6014, 0.4603], ["O", 0.3343, 0.5993, 0.722], ["O", 0.8813, 0.6994, 0.6297], ["O", 0.015, 0.0229, 0.4492], ["O", 0.7117, 0.0277, 0.6053], ["O", 0.8783, 0.4389, 0.8082], ["O", 0.2425, 0.0494, 0.9594], ["O", 0.6299, 0.1304, 0.9876], ["B", 0.2451, 0.7293, 0.4882], ["O", 0.3031, 0.2335, 0.8485], ["O", 0.8665, 0.5848, 0.7552], ["O", 0.9422, 0.4727, 0.4457], ["O", 0.9881, 0.1839, 0.9552], ["O", 0.1121, 0.9739, 0.7716], ["P", 0.1822, 0.9496, 0.5177], ["O", 0.2252, 0.5555, 0.781], ["O", 0.6227, 0.8246, 0.5677], ["O", 0.651, 0.1423, 0.5077], ["O", 0.9112, 0.5508, 0.8725], ["B", 0.6149, 0.9675, 0.8769], ["B", 0.7111, 0.7951, 0.9097], ["B", 0.1466, 0.4763, 0.6578], ["O", 0.4775, 0.7644, 0.8401], ["B", 0.7446, 0.4685, 0.512], ["O", 0.2728, 0.0073, 0.4907], ["O", 0.0328, 0.6792, 0.5769], ["O", 0.0804, 0.4573, 0.6921], ["B", 0.5574, 0.8388, 0.8194], ["O", 0.5339, 0.6509, 0.6993], ["O", 0.3493, 0.7144, 0.6646], ["O", 0.5934, 0.0279, 0.6653]]}, "structure_after_r2scan": {"lattice_angstrom": [[10.88, 0.0, 0.0], [0.0, 10.88, 0.0], [0.0, 0.0, 33.642]], "sites_fractional": [["Si", 0.9662, 0.9702, 0.4033], ["Si", 0.2953, 0.2653, 0.4059], ["Si", 0.0122, 0.5137, 0.4027], ["Si", 0.2193, 0.7176, 0.4076], ["Si", 0.5182, 0.0385, 0.4039], ["Si", 0.7342, 0.227, 0.3971], ["Si", 0.4894, 0.4804, 0.4025], ["Si", 0.7651, 0.7629, 0.4024], ["Si", 0.1293, 0.3643, 0.3692], ["Si", 0.3827, 0.1317, 0.3598], ["Si", 0.1255, 0.8724, 0.3677], ["Si", 0.3722, 0.6241, 0.3667], ["Si", 0.6267, 0.3754, 0.3612], ["Si", 0.8734, 0.1141, 0.3608], ["Si", 0.6174, 0.8767, 0.3675], ["Si", 0.8756, 0.6247, 0.3623], ["Si", 0.0025, 0.2483, 0.3247], ["Si", 0.2493, 0.9992, 0.3248], ["Si", 0.0027, 0.7523, 0.3234], ["Si", 0.2475, 0.4958, 0.3254], ["Si", 0.5035, 0.2539, 0.3203], ["Si", 0.743, 0.9927, 0.3227], ["Si", 0.4968, 0.7501, 0.3253], ["Si", 0.7512, 0.5012, 0.3224], ["Si", 0.125, 0.125, 0.283], ["Si", 0.375, 0.375, 0.283], ["Si", 0.125, 0.625, 0.283], ["Si", 0.375, 0.875, 0.283], ["Si", 0.625, 0.125, 0.283], ["Si", 0.875, 0.375, 0.283], ["Si", 0.625, 0.625, 0.283], ["Si", 0.875, 0.875, 0.283], ["Si", 0.0, 0.0, 0.2425], ["Si", 0.25, 0.25, 0.2425], ["Si", 0.0, 0.5, 0.2425], ["Si", 0.25, 0.75, 0.2425], ["Si", 0.5, 0.0, 0.2425], ["Si", 0.75, 0.25, 0.2425], ["Si", 0.5, 0.5, 0.2425], ["Si", 0.75, 0.75, 0.2425], ["Si", 0.125, 0.375, 0.2021], ["Si", 0.375, 0.125, 0.2021], ["Si", 0.125, 0.875, 0.2021], ["Si", 0.375, 0.625, 0.2021], ["Si", 0.625, 0.375, 0.2021], ["Si", 0.875, 0.125, 0.2021], ["Si", 0.625, 0.875, 0.2021], ["Si", 0.875, 0.625, 0.2021], ["Si", 0.0, 0.25, 0.1617], ["Si", 0.25, 0.0, 0.1617], ["Si", 0.0, 0.75, 0.1617], ["Si", 0.25, 0.5, 0.1617], ["Si", 0.5, 0.25, 0.1617], ["Si", 0.75, 0.0, 0.1617], ["Si", 0.5, 0.75, 0.1617], ["Si", 0.75, 0.5, 0.1617], ["Si", 0.125, 0.125, 0.1213], ["Si", 0.375, 0.375, 0.1213], ["Si", 0.125, 0.625, 0.1213], ["Si", 0.375, 0.875, 0.1213], ["Si", 0.625, 0.125, 0.1213], ["Si", 0.875, 0.375, 0.1213], ["Si", 0.625, 0.625, 0.1213], ["Si", 0.875, 0.875, 0.1213], ["Si", 0.0011, 0.002, 0.0802], ["Si", 0.2475, 0.2523, 0.078], ["Si", 0.001, 0.4983, 0.0793], ["Si", 0.2483, 0.7515, 0.0814], ["Si", 0.4994, 0.0007, 0.0816], ["Si", 0.7524, 0.2496, 0.0832], ["Si", 0.4969, 0.5014, 0.0806], ["Si", 0.749, 0.7503, 0.0803], ["Si", 0.1177, 0.3713, 0.034], ["Si", 0.3815, 0.1277, 0.0396], ["Si", 0.1327, 0.8828, 0.0401], ["Si", 0.3623, 0.6187, 0.0401], ["Si", 0.6327, 0.3784, 0.0439], ["Si", 0.8697, 0.1252, 0.0414], ["Si", 0.6218, 0.8755, 0.0405], ["Si", 0.8797, 0.6323, 0.0397], ["Si", 0.962, 0.2613, 0.9964], ["Si", 0.2859, 0.9781, 0.9997], ["Si", 0.018, 0.751, 0.0007], ["Si", 0.2109, 0.5317, 0.9961], ["Si", 0.5342, 0.2363, 0.0042], ["Si", 0.7256, 0.0227, 0.0016], ["Si", 0.4732, 0.7633, 0.0051], ["Si", 0.776, 0.4808, 0.0036], ["O", 0.4112, 0.2551, 0.657], ["O", 0.5857, 0.8256, 0.6694], ["B", 0.3606, 0.0968, 0.467], ["O", 0.2331, 0.4119, 0.8845], ["O", 0.4889, 0.3283, 0.9677], ["B", 0.255, 0.2887, 0.8848], ["B", 0.3833, 0.7382, 0.8054], ["B", 0.0483, 0.5821, 0.8695], ["O", 0.0787, 0.2198, 0.8201], ["O", 0.9981, 0.0158, 0.6936], ["O", 0.2887, 0.696, 0.829], ["B", 0.6381, 0.9347, 0.6827], ["B", 0.7235, 0.5289, 0.5849], ["B", 0.5283, 0.8688, 0.5872], ["B", 0.9162, 0.7029, 0.5916], ["O", 0.8128, 0.3836, 0.4932], ["O", 0.0123, 0.1796, 0.8864], ["B", 0.2027, 0.2358, 0.8162], ["O", 0.6481, 0.6829, 0.9058], ["O", 0.5614, 0.1858, 0.6117], ["B", 0.8434, 0.7042, 0.7801], ["O", 0.8125, 0.1761, 0.5512], ["B", 0.0098, 0.1526, 0.8475], ["O", 0.2542, 0.2261, 0.9197], ["O", 0.6288, 0.8958, 0.8954], ["O", 0.9419, 0.0608, 0.8293], ["B", 0.7643, 0.1302, 0.515], ["B", 0.3786, 0.6533, 0.6807], ["O", 0.8473, 0.074, 0.4901], ["O", 0.8243, 0.8177, 0.7643], ["B", 0.4692, 0.2628, 0.6205], ["O", 0.2535, 0.876, 0.6162], ["O", 0.8217, 0.2455, 0.6217], ["O", 0.1614, 0.0696, 0.6211], ["P", 0.8223, 0.5453, 0.84], ["O", 0.7113, 0.6951, 0.4422], ["B", 0.9644, 0.0364, 0.4832], ["B", 0.4471, 0.3723, 0.5545], ["B", 0.9165, 0.2785, 0.6472], ["O", 0.0321, 0.2317, 0.6407], ["O", 0.7155, 0.93, 0.7151], ["B", 0.8829, 0.9029, 0.9409], ["O", 0.2223, 0.0009, 0.5582], ["B", 0.1968, 0.6283, 0.8119], ["O", 0.0914, 0.534, 0.6298], ["O", 0.5102, 0.9781, 0.6045], ["B", 0.2013, 0.4934, 0.9141], ["P", 0.0232, 0.0744, 0.7315], ["B", 0.2133, 0.9785, 0.5989], ["O", 0.1155, 0.5791, 0.9037], ["B", 0.966, 0.0562, 0.7899], ["O", 0.388, 0.38, 0.4175], ["B", 0.7884, 0.6204, 0.6438], ["O", 0.529, 0.4922, 0.9219], ["B", 0.8573, 0.383, 0.4552], ["O", 0.2935, 0.2957, 0.7131], ["O", 0.1132, 0.6152, 0.4178], ["O", 0.7076, 0.497, 0.8553], ["O", 0.9404, 0.4066, 0.7432], ["O", 0.6359, 0.9482, 0.8269], ["O", 0.5329, 0.3066, 0.5332], ["O", 0.4254, 0.1525, 0.4994], ["B", 0.7162, 0.8636, 0.7489], ["O", 0.9468, 0.9985, 0.9185], ["O", 0.8183, 0.2919, 0.4311], ["O", 0.2194, 0.5558, 0.5729], ["O", 0.4362, 0.0155, 0.4432], ["O", 0.4267, 0.093, 0.9204], ["O", 0.5641, 0.5312, 0.4415], ["O", 0.6301, 0.1349, 0.4157], ["B", 0.3179, 0.3193, 0.6738], ["B", 0.0503, 0.123, 0.6213], ["O", 0.7841, 0.9583, 0.964], ["B", 0.7052, 0.7423, 0.5689], ["O", 0.7704, 0.5127, 0.622], ["O", 0.1144, 0.1847, 0.7276], ["O", 0.5881, 0.0997, 0.8737], ["B", 0.6018, 0.703, 0.6766], ["O", 0.1812, 0.817, 0.5167], ["B", 0.3439, 0.7882, 0.6183], ["O", 0.3801, 0.8663, 0.9864], ["O", 0.5198, 0.2861, 0.8994], ["O", 0.8238, 0.811, 0.9142], ["O", 0.3836, 0.4649, 0.5357], ["O", 0.2571, 0.408, 0.6525], ["O", 0.3858, 0.7094, 0.7657], ["B", 0.908, 0.4951, 0.7687], ["O", 0.0428, 0.003, 0.5148], ["O", 0.6907, 0.5648, 0.4974], ["O", 0.9691, 0.8333, 0.9651], ["O", 0.8122, 0.6777, 0.8192], ["O", 0.2578, 0.7624, 0.4527], ["O", 0.6525, 0.6326, 0.5788], ["O", 0.6074, 0.8364, 0.7678], ["B", 0.9742, 0.4046, 0.7043], ["O", 0.9537, 0.0713, 0.5993], ["O", 0.2754, 0.6229, 0.5067], ["O", 0.9093, 0.1198, 0.7587], ["O", 0.2828, 0.184, 0.4457], ["B", 0.5922, 0.0634, 0.6232], ["O", 0.8671, 0.8645, 0.4174], ["O", 0.438, 0.78, 0.5915], ["O", 0.7542, 0.4517, 0.5551], ["O", 0.1135, 0.6418, 0.9869], ["B", 0.5326, 0.1983, 0.5124], ["O", 0.715, 0.6477, 0.6753], ["P", 0.6049, 0.5993, 0.9391], ["O", 0.8924, 0.3518, 0.6781], ["O", 0.4301, 0.3523, 0.5941], ["O", 0.8666, 0.3752, 0.9851], ["B", 0.5125, 0.3649, 0.9302], ["O", 0.0919, 0.6003, 0.8321], ["O", 0.525, 0.6791, 0.9663], ["B", 0.3098, 0.1212, 0.9325], ["B", 0.5109, 0.1587, 0.8985], ["B", 0.2917, 0.5491, 0.5397], ["B", 0.2207, 0.245, 0.7407], ["O", 0.2533, 0.4872, 0.9511], ["B", 0.2966, 0.6361, 0.749], ["B", 0.9789, 0.116, 0.9213], ["O", 0.8327, 0.747, 0.5644], ["P", 0.8227, 0.1305, 0.5942], ["B", 0.1158, 0.5863, 0.5936], ["O", 0.7129, 0.5451, 0.9624], ["O", 0.2542, 0.2523, 0.7796], ["B", 0.655, 0.5968, 0.4595], ["O", 0.2976, 0.6136, 0.7095], ["O", 0.8793, 0.6971, 0.631], ["O", 0.0118, 0.0281, 0.4462], ["O", 0.7267, 0.0389, 0.6044], ["O", 0.8836, 0.4609, 0.8074], ["O", 0.2467, 0.0477, 0.9583], ["O", 0.6292, 0.1322, 0.9865], ["B", 0.2393, 0.7308, 0.4912], ["O", 0.2768, 0.2319, 0.8491], ["O", 0.8924, 0.6144, 0.7565], ["O", 0.941, 0.4688, 0.4436], ["O", 0.9884, 0.1875, 0.9553], ["O", 0.0652, 0.9965, 0.7704], ["P", 0.1802, 0.9597, 0.5167], ["O", 0.2032, 0.5917, 0.7728], ["O", 0.634, 0.8438, 0.5657], ["O", 0.6457, 0.1402, 0.5051], ["O", 0.9232, 0.5619, 0.8732], ["B", 0.6168, 0.9799, 0.866], ["B", 0.7065, 0.8028, 0.9052], ["B", 0.1465, 0.4629, 0.6581], ["O", 0.4697, 0.8112, 0.8222], ["B", 0.7492, 0.4684, 0.5148], ["O", 0.2616, 0.0088, 0.4856], ["O", 0.0303, 0.6674, 0.5784], ["O", 0.0849, 0.4473, 0.6934], ["B", 0.5724, 0.8635, 0.8055], ["O", 0.5015, 0.6327, 0.6852], ["O", 0.3268, 0.7052, 0.648], ["O", 0.6142, 0.0419, 0.6646]]}, "definitions": "The barrier for holes is the channel's valence edge less the insulator's, and that for electrons is the insulator's conduction edge less the channel's. By our own rule, the glass's valence edge passes over one filled level for every 20 anions, which in oxides usually puts it 0.2 to 0.7 eV under the highest, and with nitrogen can put it further. Its conduction edge passes over up to as many empty levels that are spread over fewer than ten atoms.", "run_times": ["r²SCAN and HSE06 on the channel's crystal in our DFT code (8 atoms): 26 s on 16 vCPUs (Intel Xeon).", "melt, quench and vibrations of the glass with PET-MAD, 6 runs (130 atoms): 2,866 to 3,003 s each on 4 vCPUs (AMD EPYC).", "r²SCAN relaxation of the glass in our DFT code, with no result: 2,467 s on 16 vCPUs (Intel Xeon).", "r²SCAN relaxation of the glass in our DFT code, 5 runs (130 atoms): 525 to 730 s each on 16 vCPUs (AMD EPYC, Intel Xeon).", "levels of the glass in our DFT code, once with HSE06 and twice with dielectric-dependent PBE0, 5 runs (130 atoms): 299 to 601 s each on 16 vCPUs (AMD EPYC, Intel Xeon).", "melt and quench of the insulator on the channel with PET-MAD, 10 runs (244 atoms): 558 to 1,752 s each on 16 vCPUs (AMD EPYC, Intel Xeon).", "r²SCAN relaxation of the stack in our DFT code, 10 runs (244 atoms): 106 to 374 s each on 16 vCPUs (AMD EPYC, Intel Xeon)."]}